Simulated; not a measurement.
{"formula": "K3PdIn3O8", "space_group": "R-3m", "property": "spin–orbit splittings at the band edges", "method": {"name": "r²SCAN with spin–orbit coupling", "program": "dft", "known_error": "In our tests on 11 semiconductors with no atom heavier than tellurium, r²SCAN's split-off energies were typically 5% under the measured ones (in Carrier and Wei, arXiv:cond-mat/0403409), while its gaps are usually too narrow, and its spin splittings have had only one test against measurement (Sakano et al., arXiv:1205.3005)."}, "notes": ["The bands, and so the gap, were made self-consistent with spin–orbit coupling, with no atom moved.", "The crystal has an inversion, which with time reversal keeps every level twofold, so no band's spins are split.", "Coordinates of k are in the reciprocal axes of the conventional cell.", "The remaining notes are on the crystal's structure and ground state.", "The gap of an oxide of Zn, Cd, In or tetravalent Sn in r²SCAN is often half the real one."], "structure": {"cell": {"a": 6.479, "c": 18.48}, "sites": [["K", "9d", 0.5, 0, 0.5], ["Pd", "3a", 0, 0, 0], ["In", "9e", 0.5, 0, 0], ["O", "6c", 0, 0, 0.2725], ["O", "18h", 0.1555, 0.8445, 0.0579]], "relaxed_in": "r²SCAN", "starting_structure": "a guess, made by putting other elements into another crystal's structure, and relaxing or resizing it with learned potentials"}, "values": {"r²SCAN_gap_without_the_coupling_eV": 1.9, "r²SCAN_gap_with_the_coupling_eV": 1.88, "valence_top_at": "zone-boundary point k = (0, 0, 1.5)", "conduction_bottom_at": "zone-boundary point k = (0, 0.5, 1)", "valence_spin_splitting_meV": 0, "valence_spin_splitting_coefficient_α_eV_Å": 0, "conduction_spin_splitting_meV": 0, "conduction_spin_splitting_coefficient_α_eV_Å": 0}, "ground_state": {"method": "r²SCAN", "program": "dft", "energy_above_hull_meV_per_atom": 0, "magnetic_order": "none"}, "notes_on_the_results": {"notes": ["Without the coupling, the valence edge at the zone-boundary point k = (0, 0, 1.5) has three levels within 161 meV. With it, the second pair of levels there lies 51 meV lower than the first, and the third 200 meV lower. The closest fit to one threefold level has a split-off energy of 70 meV. That doesn't count as a value, since unrelated levels can fit an energy so far under their spread by chance.", "Without the coupling, the conduction edge isn't a threefold level that lies clear of the other bands, so it gets no split-off energy."]}, "run_times": {"this_property": ["r²SCAN+SOC single point with band energies (15 atoms, 50 k-points, with a search for the band edges over many further k-points): 9 s on 16 vCPUs (AMD EPYC)."]}}